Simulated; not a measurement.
{"film": "NiAl", "face": "NiAl(100)", "precursor": "Ni(iPr-dad)2", "co_reactants": ["Al(CH3)2Cl", "H2"], "abbreviations": {"iPr-dad": "1,4-diisopropyl-1,4-diazabutadiene, C8H16N2"}, "about": "A calculated cycle of thermal atomic layer deposition (ALD), in growth on one face of the film itself, so it says nothing of nucleation on another material. Its values are calculated, and use a measurement only where they say so. The precursor and the process may never have been tried, and volatility wasn't calculated. * marks an adsorbed species, (g) a gas and (s) a solid. Formulas show which atoms are joined, and no multiple bonds.", "caveat": "In rev-vdW-DF2's tests of this slab with Cl, CO and an adatom, a finer k-mesh than the energies' moved an energy of adsorption by up to 0.02 eV (1.4%), a wider cell (where the site was the same) by 0.007 eV (0.4%), and more held layers by 0.03 eV (1.9%), where the percentages are of those energies' mean size.", "series": ["Thermal ALD on NiAl(100) with Al(CH3)2Cl and then H2, in which the metal's precursor changes", "Thermal ALD on NiAl(100) from Ni(iPr-dad)2, in which the co-reactant changes", "Thermal ALD from Ni(iPr-dad)2 and Al(CH3)2Cl and then H2, in which the film or its face changes"], "conditions": "Ni(iPr-dad)2 at 10 Pa for 2 s, then Al(CH3)2Cl at 100 Pa for 10 s, then H2 at 100 Pa for 10 s, each followed by 5 s in vacuum. Single Al(CH3)2Cl units are in equilibrium with larger molecules, which are taken to land as such units with no barrier.", "method": {"slab": "The slab was cut from the crystal at rev-vdW-DF2's lattice (a = 2.881 Å), and is 8.6 Å thick, with its lowest 57% of atoms held and Al outermost. In rev-vdW-DF2 its surface energy is 26% above that of the lowest face that was tried, (110), at chemical potentials midway between those of the film's equilibria with its two neighbouring solids.", "dft": "Plane-wave PAW DFT in our DFT code. Each adsorbed fragment and each step was calculated alone on a slab about 11 to 14 Å wide. Learned potentials proposed poses and paths, and rev-vdW-DF2 gave the structures and the adsorbates' harmonic vibrations. r²SCAN+rVV10, optB88-vdW and RPBE are single points on those. optB88-vdW is close kin to rev-vdW-DF2, so their agreement shows little. RPBE has no dispersion, and can leave a molecule unbound on those structures, which acts as a false barrier to its landing, so its kinetics means little for bulky precursors.", "network": "The steps were listed by rule: the loss of each ligand, the scissions of small fragments, chosen transfers of H and of ligands, and the ways to volatile products. A step outside that list may be faster. A metal complex or silane that any of our cycles doses is taken only in the pose in which it lands, even where a step makes it on the face. Some have a form that is lower by 0.2 to about 2 eV, so such a step can be far too slow. A larger ligand breaks down only by the one or two routes that a rough search with the learned potential PET-MAD found easiest, and takes H in one order. That choice matters: for one Ru precursor, adding other cycles' carbon fragments cut the growth 7 to 600 times, and the precursor's own deposition thousands of times. The co-reactant by itself runs on all this cycle's steps, which depend on the precursor's ligands, so its own deposit, and whether growth counts as self-limited, can differ greatly between cycles on one face.", "rates": "Harmonic transition-state theory, on the adsorbates' own modes less a saddle's lowest, with those under 50 cm⁻¹ raised to that, and ideal gases with their full entropy. There's no tunnelling, and equivalent paths count once. Diffusion and a molecule's landing in its adsorbed state are assumed to have no barrier. An atom joins or leaves a solid, with no barrier, as a bare adatom. On a flat face a lone one usually lies well above the solid, so the last ligand may leave more easily at a real step or island. A metal atom can also do so with one of the face's O, as at a kink, and in a further run with one halogen. Either can give etching, which may or may not be real. Where DFT's layers of a compound film's own elements, or of Al or Zn, gather into islands, atoms also pass straight between those and the solids, which can speed etching as well as growth, though a step's values are a lone adatom's. Other atoms first have to leave theirs.", "simulation": "Our own mean-field rate equations, with 15 sites a nm² and nothing fitted to measurements, ran from the clean face for up to 100 cycles. Residues can go on building up for thousands, so even a growth that isn't marked as still changing may later fall, or stop. By-products never return, one with a metal, Si or B but no C or H leaves no faster than its vapour pressure in that functional allows (where it isn't also a reactant, and the calculated solids and 100 Pa of O2 can make it up; RPBE's is often many powers of ten above the others', and can give false etching), and the face keeps its structure. In a cycle, residues stay on top and block the face, and a solid that their chemical potentials favour is only noted. The precursor was also run by itself, on the steps that all its cycles on this face share, and once more with its metal's carbides, nitrides, oxides and phosphides free to grow and one atomic layer of the film within reach. Any carbon of its own can also become graphite, with no barrier, in a third such run, and in no other. In those three its own O, and its N except on a nitride, are crowded as its other fragments are. No other solid has a surface of its own, so the model can miss the growth of an oxide that ends a real window. The cycles ended sooner only where they repeated exactly, or were very slow to integrate. Any others are marked as still changing if their deposit varied by over 5% plus 0.005 atoms a nm² in the last 30, unless they swing. A swing's mean can depend on the time steps. The metal and each calculated compound of the film's two elements can grow, with no barrier to nucleation or to mixing, though a bare metal atom reaches a compound only through its pure solid, and one atomic layer of the earlier film can react in each cycle, or in the whole of a reactant's run by itself. Many windows rest on that depth. Bare foreign adatoms that are under 1e-20 a site name no solid, unless the face also holds islands of them, or bare carbon chains.", "crowding": "A fragment's binding weakens as in DFT's layers of it, or of one with the same two or more atoms other than H, and steeply beyond the densest, which a small cell can make too sharp for a large ligand. Any other, and NH3, is raised by the layer's spreading pressure times its van der Waals footprint, and if it's volatile by at most its binding. Any attraction in DFT's layers is left out, unless single atoms gather into islands. A gas with a calculated vapour pressure counts as volatile above 1e-4 Pa, a sharp switch that can itself start or stop the growth. Only this cycle's own layers lend their curves, so another cycle on this face may crowd the same fragment differently. A molecule that may lie on top of the layer takes almost no room, so one that evaporates slowly can pile up past a layer. A metal complex's saddle is raised as its reactants are, and any other by the mean of its two sides. There are no hydrogen bonds between unlike species, so NH3 and H2O are hindered too much. In 5678 of our rev-vdW-DF2 calculations of a fragment or a saddle in a layer of another, made after this rule was chosen, the mean rise was 0.52 eV, and 0.80 eV by this rule, whose mean error was 0.50 eV (77% of the rises' mean size). 40% of those layers were of O, CO, Cl or F, and 75% on pure metals. A full layer can jam, since a step's products need their whole size in it, which can give a false lack of growth. Growth can be very sensitive to those sizes: making one residue 7% smaller cut one cycle's a hundredfold, and giving fragments that differ only in H their own sizes, in place of one, moved some onsets by over 200 K, in several functionals alike. The model also assumes that H crowds only H, that bare metal atoms crowd only each other, that a co-reactant's own O, N, halogen, Si, B, Al or Zn species crowd only each other (but for O beside a halide or oxide precursor), and that all the rest crowd each other. In DFT's layers those groups do crowd each other. The assumption stands in for a real layer's defects and for reactions on top of it, so the groups' amounts can add up to more than a real face holds. One further run has a single group. Where a layer was calculated in two cells, and its lone fragment binds more strongly in the wider one than in the narrower, that gain is left out, as is any smaller repulsion."}, "checks_against_measurements": ["This model missed our pass mark against published processes (70% of each outcome right, and temperatures within 50 K, better than guessing their median and 75% in order). So did an earlier version, whose cases guided its changes. It ran at its own doses, on flat faces, and is fitted to no case, but wasn't built blind to any. Growth counted, self-limited or not, at any temperature that the paper tried, unless one foreign solid stayed favoured. The figures are rev-vdW-DF2's. Its new cases are too few for a pass. Of 6 processes that grew the metal, it grew it in 3, but all of those are just old cases with one more dose. In 6 that grew an oxide or a nitride, it grew no metal, but nothing else either. For 7 precursors, its temperatures of decomposition were a mean 219 K from the published ones (42% of the absolute temperature; +162 K with its sign), or 120 K (23%; +40 K) if their carbon can become graphite, against 85 K for guessing their median. Many of the published ones are only upper bounds, and one is disputed. On the old cases, which are no test of the changes, it grew the metal in 19 of the 24 that did (RPBE in 4, and rev-vdW-DF2 in 2 if every adsorbate crowds every other), and wrongly in 3 of the 11 that didn't. It was off by 78 K (16%; +58 K) in 18 lowest reported temperatures of growth, against 47 K for guessing, and by 267 K (50%; +255 K) in 8 of decomposition, or 126 K (24%; +37 K) with graphite, against 86 K. Temperatures outside 50 to 650 °C count as those ends, and without graphite 9 of the 15 precursors didn't decompose below 650 °C. Most of the processes that grew the metal burn the ligands of Ru, Rh or Ir, and none confirms the model's growth from a chloride, or of a silicide or an aluminide.", "The model also missed our pass mark on published processes for Co, Cu, Ni, Pt, W and four nitrides, with no silicide or aluminide among them. They were listed beforehand, but the model was then changed after runs on closely related cycles, and a few weren't calculated. In rev-vdW-DF2 it grew the metal in 13 of 15 that did (7 if every adsorbate crowds every other, and 4 in RPBE), though two of those were only a Cu precursor's own decomposition. The count stayed at 13 until more of nitrogen's steps were added, which made it 14, but that came after these results had been seen, so the gain is no test. It grew the metal in just 2 of 12 more that had been set aside as poorer tests. It grew a conducting nitride in 2 of 10 that did, and only from 450 °C. Of 28 that gave an oxide, another nitride or nothing, it wrongly grew the conductor in 11 (4 with that crowding), and nothing in 14. With O₂ or O₃ as the only co-reactant, all 12 processes of Co, Cu, Ni and W really gave oxides, but it gave the metal in 7. It was off by a mean 122 K (23% of the absolute temperature; +89 K with its sign) in 11 lowest reported temperatures of growth, most of all on the nitrides, against 79 K for guessing their median. In 11 temperatures of decomposition, many only bounds and none on Cu or Ni, it was off by 264 K (51%; +264 K), or 135 K (26%; +84 K) with graphite, against 66 K. Those figures count as 650 °C the 2 that didn't grow below that, and the 7 that didn't decompose (1 with graphite).", "Against the tabulated enthalpies of 26 whole reactions of 12 precursors (halides, carbonyls and RuO₄), for each molecule of precursor, the mean absolute error was 1.57 eV (47% of the mean size) in rev-vdW-DF2, 1.59 (47%) in r²SCAN+rVV10, 1.94 (57%) in optB88-vdW and 1.76 (52%) in RPBE. Every one was too far uphill in every method, so the methods' spread doesn't show this error. VASP repeated three of them in all but RPBE, and was a further 0.05 to 0.36 eV uphill (2% to 13% of the error). In rev-vdW-DF2, 93 differences between them of over 0.3 eV (5.1 on average) were 15% off, and 95% had the right sign. So rev-vdW-DF2 missed our pass mark (0.5 eV and 15%). For 3 that burn two precursors' ligands, the mean absolute error was 5.53 eV (8.9% of the mean size) in rev-vdW-DF2, 4.46 (7.1%) in r²SCAN+rVV10, 5.67 (9.1%) in optB88-vdW and 4.88 (7.8%) in RPBE. So rev-vdW-DF2 missed our pass mark (the same).", "Against 15 barriers of small molecules on Ru, Rh, Ir and NiAl, derived from measurements (three are those of functionals that match molecular beams, one of them RPBE), the mean absolute error was 0.41 eV (46% of the mean size) in rev-vdW-DF2, 0.50 (55%) in r²SCAN+rVV10, 0.35 (39%) in optB88-vdW and 0.16 (18%) in RPBE. On average rev-vdW-DF2 put the 7 from the gas 0.56 eV (77%) too low, the 5 splittings on the surface 0.29 eV (31%) too low and the 3 recombinations 0.28 eV (22%) too high. In rev-vdW-DF2, 29 differences between them of over 0.2 eV (0.87 on average) were 58% off, and 86% had the right sign. So rev-vdW-DF2 missed our pass mark (0.2 eV and 25%, with differences under 50% off and 85% right in sign). RPBE met it. Trends between faces are barely tested. No measured case had a halogen, a precursor or a large ligand, or was on Mo or a silicide.", "Against 9 binding energies of H, O and small molecules on Ru, Rh and Ir, derived from measurements, the mean absolute error was 0.33 eV (29% of the mean size) in rev-vdW-DF2, 0.49 (43%) in r²SCAN+rVV10, 0.33 (29%) in optB88-vdW and 0.29 (25%) in RPBE. In rev-vdW-DF2, all of them were too strong. RPBE's error is mostly that of NH₃ and two alkanes, which it binds too weakly or not at all. In rev-vdW-DF2, 7 differences between them of over 0.2 eV (0.61 on average) were 25% off, and 100% had the right sign. So rev-vdW-DF2 missed our pass mark (0.2 eV and 25%, with differences under 50% off and 85% right in sign). Trends between faces are barely tested. No measured case had a halogen, a precursor or a large ligand, or was on Mo or a compound."], "this_network": {"fragments": 101, "steps": {"with a saddle": 134, "with no saddle on their lowest proposed path": 1, "with an estimated top": 3, "dropped, since a fragment of theirs falls apart by itself": 2, "left out for want of a value": 1}, "layers": 17, "left_out": ["AlCl* + H* → Al* + HCl*"]}, "how_steps_are_given": "Each functional's list is the reaction energy and the barrier (electronic, in eV), and log10 of the rate constant per second at 200, 300 and 400 °C. All are for the bare face, and count from reactants that lie apart, so crowding changes them. A rate is the constant times each reactant's coverage, and a landing's is for one site at its dose's pressure. The bonds and the prefactor are rev-vdW-DF2's, and the prefactor goes with the electronic barrier at 300 °C. The lists of fastest steps rank only scissions, chosen transfers and desorption, and not additions or most other reverse steps, which may be faster.", "cycle": {"simulation": "rev-vdW-DF2's at 575 °C", "outcome": "self-limited growth, off the film's composition, with solid C favoured", "its last cycle's balance for each Ni atom, to two figures, without traces but with side reactions, which an endless supply of gas can make huge": "Ni(iPr-dad)2(g) + 5 [Al(CH3)2Cl]2(g) + 1.1e+06 Al(CH3)2Cl(g) → 0.32 Ni2Al3(s) + 0.03 Ni3Al4(s) + 0.27 NiAl3(s) + 520000 Al(CH3)3(g) + 250 AlH(CH3)2(g) + 520000 Al(CH3)Cl2(g) + 170 AlCl3(g) + 0.18 AlHCl2(g) + 24000 AlCl(g) + 4.5 CH3CCH(g) + 0.36 C2H4(g) + 150 C2H2(g) + 4 HCN(g) + 170 H2(g) + 49000 CH3(g) + 9.8 CH4(g) + 1.3 HCl(g)", "route": "One closed route along that cycle's net flows, for one unit of Ni2Al3. Others run beside it, so its net reaction needn't be the balance. On balance this route takes up no H2.", "net": {"reaction": "2 Ni(iPr-dad)2(g) + 5 Al(CH3)2Cl(g) → Ni2Al3(s) + 3/2 AlCl3(g) + 1/2 AlCl(g) + 17 C2H2(g) + 8 HCN(g) + 26 H2(g)", "electronic energy, and free energy at 200, 300 and 400 °C with each gas at 1 bar, in eV": {"rev-vdW-DF2": [62.59, 24.84, 18.48, 12.04], "r²SCAN+rVV10": [67.82, 30.07, 23.7, 17.27], "optB88-vdW": [61.57, 23.82, 17.45, 11.02], "RPBE": [55.32, 17.58, 11.21, 4.77]}, "agreement": "The functionals agree on the sign at 300 °C, where they differ by up to 12.49 eV, or 71% of its mean size.", "by_other_methods": {"about": "Enthalpy at 298 K, partly from measurement. The gases and the solid's free atoms are in each method, in Gaussians, with rev-vdW-DF2's vibrations. The atoms condense by their elements' measured enthalpies of sublimation (CRC Handbook, 2000), and a compound forms from its elements in rev-vdW-DF2. It has no spin–orbit coupling, whose lowering of a heavy atom would put deposition further downhill. No rate or simulation uses it. Against the tabulated enthalpies of 12 reductions of gaseous halides and oxides by H₂, the mean absolute error was 0.46 eV (20% of the mean size) in ωB97M-V, 0.55 (23%) in ωB97M(2) and 0.35 (15%) in CCSD(T). So ωB97M-V missed our pass mark (0.5 eV and 15%). On the 26 reactions by which the slabs' methods were checked, the mean absolute error was 0.72 eV (21% of the mean size) in ωB97M-V, 0.85 (25%) in ωB97M(2) and 0.32 (9.4%) in CCSD(T). On the 3 that burn ligands, the mean absolute error was 1.68 eV (2.7% of the mean size) in ωB97M-V, 1.68 (2.7%) in ωB97M(2) and 0.32 (2.1%) in CCSD(T) (on the 1 that gave a value). No scored case had Rh or Ir. The double hybrid ωB97M(2) can break down on Ni and Co complexes: it gives 4.0 eV for Ni(CO)4 → Ni + 4 CO, over twice CCSD(T)'s 1.9. No scored case had Co.", "enthalpy_at_25_°C_eV": {"ωB97M-V": 54.31, "ωB97M(2)": 53.94}}}, "doses": [{"dose": "Ni(iPr-dad)2", "sum": "2 Ni(iPr-dad)2(g) + 3 Al* → Ni2Al3(s) + 4 C2H2(g) + 4 HCN(g) + 26 H2(g) + 4 C2* + 12 C* + 4 N*", "steps": [{"step": "Ni(iPr-dad)2(g) → Ni(iPr-dad)2*", "times": "2", "rev-vdW-DF2": [-2.64, 0.0, 3.6, 3.6, 3.6], "r²SCAN+rVV10": [-3.55, 0.0, 3.6, 3.6, 3.6], "optB88-vdW": [-2.91, 0.0, 3.6, 3.6, 3.6], "RPBE": [0.0, 0.0, -3.8, -3.8, -3.7]}, {"step": "Ni(iPr-dad)2* → Ni(iPr-dad)* + iPr-dad*", "times": "2", "note": "Its top isn't a converged saddle, but is held where a learned potential's was. In DFT further bonds parted beyond its top.", "rev-vdW-DF2": [-4.69, 0.09, 11.7, 11.9, 12.0], "r²SCAN+rVV10": [-4.19, 0.21, 10.5, 10.8, 11.1], "optB88-vdW": [-4.62, 0.11, 11.5, 11.7, 11.9], "RPBE": [-4.47, 0.17, 10.9, 11.2, 11.4], "log10_prefactor": 12.7}, {"step": "Ni(iPr-dad)* → Ni* + iPr-dad*", "times": "2", "rev-vdW-DF2": [-0.37, 5.1, 6.3, 7.3], "r²SCAN+rVV10": [-0.23, 0.88, 3.8, 5.3, 6.4], "optB88-vdW": [-0.47, 0.71, 5.7, 6.9, 7.7], "RPBE": [-0.38, 0.84, 4.3, 5.7, 6.7], "bonds_at_the_saddle": "Ni–C 2.92 Å", "log10_prefactor": 13.1}, {"step": "iPr-dad* → CH3CH(CH3)NCHCH* + CH3CH(CH3)N*", "times": "4", "rev-vdW-DF2": [-0.74, 0.64, 7.0, 8.1, 8.9], "r²SCAN+rVV10": [-0.75, 0.64, 7.0, 8.1, 8.9], "optB88-vdW": [-0.82, 0.59, 7.5, 8.6, 9.3], "RPBE": [-1.13, 0.62, 7.2, 8.3, 9.1], "bonds_at_the_saddle": "N–C 2.30 Å", "log10_prefactor": 13.8}, {"step": "CH3CH(CH3)NCHCH* → CH3C(CH3)NCHCH* + H*", "times": "4", "rev-vdW-DF2": [0.27, 0.87, 4.9, 6.2, 7.1], "r²SCAN+rVV10": [0.31, 0.97, 3.8, 5.3, 6.3], "optB88-vdW": [0.24, 0.88, 4.8, 6.1, 7.0], "RPBE": [0.33, 1.11, 2.4, 4.1, 5.3], "bonds_at_the_saddle": "C–H 1.54 Å", "log10_prefactor": 13.8}, {"step": "CH3C(CH3)NCHCH* → CH3CCH3* + CHCHN*", "times": "4", "rev-vdW-DF2": [-0.75, 0.82, 5.3, 6.6, 7.6], "r²SCAN+rVV10": [-0.83, 0.84, 5.1, 6.5, 7.5], "optB88-vdW": [-0.85, 0.75, 6.1, 7.3, 8.2], "RPBE": [-0.65, 1.02, 3.1, 4.9, 6.1], "bonds_at_the_saddle": "N–C 2.25 Å", "log10_prefactor": 13.9}, {"step": "CH3CH(CH3)N* → CH3C(CH3)N* + H*", "times": "4", "rev-vdW-DF2": [-0.41, 0.17, 12.0, 12.1, 12.2], "r²SCAN+rVV10": [-0.47, 0.13, 12.5, 12.5, 12.5], "optB88-vdW": [-0.42, 0.2, 11.7, 11.9, 12.0], "RPBE": [-0.45, 0.31, 10.5, 10.9, 11.2], "bonds_at_the_saddle": "C–H 1.54 Å", "log10_prefactor": 13.6}, {"step": "CH3C(CH3)N* → CH3C(CH2)N* + H*", "times": "4", "rev-vdW-DF2": [-0.44, 0.91, 3.7, 5.1, 6.1], "r²SCAN+rVV10": [-0.51, 1.0, 2.8, 4.3, 5.4], "optB88-vdW": [-0.49, 0.89, 3.9, 5.2, 6.2], "RPBE": [-0.14, 1.12, 1.5, 3.2, 4.5], "bonds_at_the_saddle": "C–H 1.70 Å", "log10_prefactor": 13.1}, {"step": "CH3C(CH2)N* → CH2C(CH2)N* + H*", "times": "4", "rev-vdW-DF2": [-0.96, 0.88, 4.8, 6.1, 7.1], "r²SCAN+rVV10": [-1.03, 1.01, 3.4, 5.0, 6.1], "optB88-vdW": [-1.01, 0.84, 5.1, 6.4, 7.4], "RPBE": [-0.79, 0.97, 3.8, 5.3, 6.4], "bonds_at_the_saddle": "C–H 1.81 Å", "log10_prefactor": 13.9}, {"step": "CH2C(CH2)N* → CH2CN* + CH2*", "times": "4", "rev-vdW-DF2": [0.6, 2.47, -11.1, -6.7, -3.5], "r²SCAN+rVV10": [0.67, 2.62, -12.7, -8.0, -4.6], "optB88-vdW": [0.51, 2.44, -10.9, -6.5, -3.4], "RPBE": [0.55, 2.45, -10.9, -6.5, -3.4], "bonds_at_the_saddle": "C–C 2.32 Å", "log10_prefactor": 15.0}, {"step": "CH3CCH3* → CH3CCH2* + H*", "times": "4", "rev-vdW-DF2": [-0.29, 0.96, 4.4, 5.9, 7.0], "r²SCAN+rVV10": [-0.38, 0.97, 4.2, 5.8, 6.9], "optB88-vdW": [-0.32, 0.96, 4.4, 5.9, 7.0], "RPBE": [-0.19, 1.07, 3.2, 5.0, 6.2], "bonds_at_the_saddle": "C–H 1.77 Å", "log10_prefactor": 14.4}, {"step": "CH3CCH2* → CH3CCH* + H*", "times": "4", "rev-vdW-DF2": [-0.35, 0.51, 8.5, 9.3, 9.8], "r²SCAN+rVV10": [-0.25, 0.56, 8.0, 8.9, 9.5], "optB88-vdW": [-0.43, 0.48, 8.8, 9.5, 10.0], "RPBE": [-0.31, 0.57, 7.9, 8.8, 9.4], "bonds_at_the_saddle": "C–H 1.76 Å", "log10_prefactor": 13.8}, {"step": "CH3CCH* → CH2CCH* + H*", "times": "4", "rev-vdW-DF2": [-0.24, 1.13, 2.1, 4.0, 5.3], "r²SCAN+rVV10": [-0.4, 1.07, 2.7, 4.5, 5.7], "optB88-vdW": [-0.27, 1.18, 1.6, 3.6, 4.9], "RPBE": [-0.11, 1.27, 0.6, 2.7, 4.2], "bonds_at_the_saddle": "C–H 1.56 Å", "log10_prefactor": 13.9}, {"step": "CH2CCH* → CHC* + CH2*", "times": "4", "rev-vdW-DF2": [0.27, 1.89, -6.2, -2.8, -0.4], "r²SCAN+rVV10": [0.31, 2.03, -7.7, -4.0, -1.4], "optB88-vdW": [0.2, 1.86, -5.8, -2.5, -0.1], "RPBE": [0.33, 1.93, -6.6, -3.1, -0.7], "bonds_at_the_saddle": "C–C 2.05 Å", "log10_prefactor": 13.9}, {"step": "CH2CN* → CHCN* + H*", "times": "4", "rev-vdW-DF2": [0.27, 1.63, -1.9, 0.9, 2.8], "r²SCAN+rVV10": [0.19, 1.71, -2.7, 0.2, 2.2], "optB88-vdW": [0.25, 1.65, -2.2, 0.7, 2.7], "RPBE": [0.23, 1.58, -1.4, 1.3, 3.2], "bonds_at_the_saddle": "C–H 1.51 Å", "log10_prefactor": 15.2}, {"step": "CHCHN* → C2H2* + N*", "times": "4", "rev-vdW-DF2": [-0.23, 1.75, -4.8, -1.7, 0.6], "r²SCAN+rVV10": [-0.17, 1.92, -6.7, -3.2, -0.8], "optB88-vdW": [-0.3, 1.69, -4.2, -1.2, 1.0], "RPBE": [-0.13, 1.89, -6.4, -3.0, -0.6], "bonds_at_the_saddle": "C–N 1.81 Å", "log10_prefactor": 13.7}, {"step": "CHCN* → CN* + CH*", "times": "4", "rev-vdW-DF2": [0.13, 1.8, -5.3, -2.0, 0.3], "r²SCAN+rVV10": [0.22, 1.94, -6.8, -3.3, -0.8], "optB88-vdW": [0.06, 1.72, -4.5, -1.4, 0.8], "RPBE": [0.26, 1.77, -5.0, -1.8, 0.5], "bonds_at_the_saddle": "C–C 2.23 Å", "log10_prefactor": 13.8}, {"step": "C2H2* → C2H2(g)", "times": "4", "rev-vdW-DF2": [3.11, 3.11, -15.7, -10.0, -6.0], "r²SCAN+rVV10": [3.21, 3.21, -16.8, -10.9, -6.8], "optB88-vdW": [3.15, 3.15, -16.2, -10.4, -6.3], "RPBE": [2.53, 2.53, -9.6, -5.0, -1.7], "log10_prefactor": 17.3}, {"step": "CHC* → C2* + H*", "times": "4", "rev-vdW-DF2": [0.21, 1.21, 1.5, 3.5, 5.0], "r²SCAN+rVV10": [0.24, 1.19, 1.7, 3.8, 5.2], "optB88-vdW": [0.12, 1.17, 1.9, 3.9, 5.3], "RPBE": [0.28, 1.26, 0.9, 3.1, 4.6], "bonds_at_the_saddle": "C–H 1.85 Å", "log10_prefactor": 14.2}, {"step": "CH2* → CH* + H*", "times": "8", "rev-vdW-DF2": [0.05, 1.64, -2.3, 0.5, 2.5], "r²SCAN+rVV10": [0.01, 1.76, -3.5, -0.5, 1.6], "optB88-vdW": [0.02, 1.67, -2.6, 0.3, 2.3], "RPBE": [0.07, 1.71, -3.0, -0.1, 2.0], "bonds_at_the_saddle": "C–H 1.61 Å", "log10_prefactor": 15.0}, {"step": "CH* → C* + H*", "times": "12", "rev-vdW-DF2": [-0.13, 1.45, -1.0, 1.5, 3.3], "r²SCAN+rVV10": [-0.22, 1.47, -1.2, 1.3, 3.1], "optB88-vdW": [-0.16, 1.49, -1.5, 1.1, 2.9], "RPBE": [0.04, 1.63, -3.0, -0.1, 1.9], "bonds_at_the_saddle": "C–H 1.73 Å", "log10_prefactor": 14.2}, {"step": "CN* + H* → HCN*", "times": "4", "rev-vdW-DF2": [-0.2, 1.03, 2.8, 4.7, 6.0], "r²SCAN+rVV10": [-0.14, 1.01, 3.0, 4.8, 6.2], "optB88-vdW": [-0.18, 1.08, 2.2, 4.2, 5.6], "RPBE": [-0.28, 0.9, 4.1, 5.8, 7.0], "bonds_at_the_saddle": "C–H 1.81 Å", "log10_prefactor": 13.7}, {"step": "HCN* → HCN(g)", "times": "4", "rev-vdW-DF2": [2.45, 2.45, -8.5, -4.0, -0.9], "r²SCAN+rVV10": [2.57, 2.57, -9.7, -5.0, -1.7], "optB88-vdW": [2.52, 2.52, -9.2, -4.6, -1.4], "RPBE": [1.72, 1.72, -0.7, 2.5, 4.6], "log10_prefactor": 17.5}, {"step": "2 H* → H2*", "times": "26", "rev-vdW-DF2": [1.0, 1.2, 0.7, 2.9, 4.5], "r²SCAN+rVV10": [1.13, 1.35, -0.9, 1.6, 3.4], "optB88-vdW": [1.07, 1.28, -0.2, 2.2, 3.9], "RPBE": [0.84, 1.16, 1.1, 3.3, 4.8], "bonds_at_the_saddle": "H–H 0.83 Å", "log10_prefactor": 13.5}, {"step": "H2* → H2(g)", "times": "26", "rev-vdW-DF2": [0.04, 0.04, 11.3, 11.2, 11.1], "r²SCAN+rVV10": [0.03, 0.03, 11.4, 11.3, 11.2], "optB88-vdW": [0.05, 0.05, 11.2, 11.1, 11.0], "RPBE": [0.0, 0.0, 11.7, 11.5, 11.4], "log10_prefactor": 11.5}, {"step": "Ni* → Ni(s)", "times": "2", "reaction_energy_eV": {"rev-vdW-DF2": 0.21, "r²SCAN+rVV10": -0.05, "optB88-vdW": 0.28, "RPBE": 0.38}}, {"step": "2/3 Ni(s) + Al* → 1/3 Ni2Al3(s)", "times": "3", "reaction_energy_eV": {"rev-vdW-DF2": -0.52, "r²SCAN+rVV10": -0.55, "optB88-vdW": -0.47, "RPBE": -0.51}}]}, {"dose": "Al(CH3)2Cl", "sum": "5 Al(CH3)2Cl(g) + 4 C2* + 12 C* + 4 N* → 3/2 AlCl3(g) + 1/2 AlCl(g) + 3 Al* + 13 C2H2(g) + 4 HCN(g)", "steps": [{"step": "Al(CH3)2Cl(g) → Al(CH3)2Cl*", "times": "5", "rev-vdW-DF2": [-1.97, 0.0, 4.7, 4.9, 4.8], "r²SCAN+rVV10": [-2.16, 0.0, 4.0, 4.8, 4.8], "optB88-vdW": [-2.01, 0.0, 4.5, 4.9, 4.8], "RPBE": [-1.07, 0.0, 4.9, 4.9, 4.8]}, {"step": "Al(CH3)2Cl* → Al(CH3)Cl* + CH3*", "times": "5", "rev-vdW-DF2": [-0.46, 0.0, 12.4, 12.3, 12.3], "r²SCAN+rVV10": [-0.4, 0.02, 12.2, 12.2, 12.2], "optB88-vdW": [-0.49, 0.0, 12.4, 12.4, 12.4], "RPBE": [-0.6, 0.0, 12.4, 12.3, 12.4], "bonds_at_the_saddle": "Al–C 2.42 Å", "log10_prefactor": 12.3}, {"step": "Al(CH3)Cl* → Al(CH3)* + Cl*", "times": "3", "rev-vdW-DF2": [-0.55, 0.11, 11.9, 12.1, 12.3], "r²SCAN+rVV10": [-0.61, 0.16, 11.3, 11.6, 11.8], "optB88-vdW": [-0.54, 0.09, 12.1, 12.3, 12.4], "RPBE": [-0.64, 0.09, 12.2, 12.3, 12.4], "bonds_at_the_saddle": "Al–Cl 2.99 Å", "log10_prefactor": 13.1}, {"step": "Al(CH3)Cl* → AlCl* + CH3*", "times": "2", "rev-vdW-DF2": [-0.46, 0.45, 7.7, 8.5, 9.1], "r²SCAN+rVV10": [-0.5, 0.46, 7.6, 8.5, 9.0], "optB88-vdW": [-0.48, 0.47, 7.6, 8.4, 9.0], "RPBE": [-0.6, 0.45, 7.8, 8.6, 9.1], "bonds_at_the_saddle": "Al–C 3.27 Å", "log10_prefactor": 12.5}, {"step": "Al(CH3)* → Al* + CH3*", "times": "3", "note": "Its top isn't a converged saddle, but is held where a learned potential's was.", "rev-vdW-DF2": [-0.22, 0.78, 3.4, 4.8, 5.8], "r²SCAN+rVV10": [-0.27, 0.82, 3.0, 4.5, 5.5], "optB88-vdW": [-0.23, 0.81, 3.1, 4.6, 5.6], "RPBE": [0.01, 1.11, 0.0, 2.0, 3.4], "log10_prefactor": 11.7}, {"step": "AlCl* + Cl* → AlCl2*", "times": "3/2", "rev-vdW-DF2": [0.57, 0.71, 5.4, 6.7, 7.6], "r²SCAN+rVV10": [0.63, 0.84, 4.0, 5.6, 6.7], "optB88-vdW": [0.57, 0.69, 5.6, 6.8, 7.8], "RPBE": [0.66, 0.78, 4.6, 6.0, 7.1], "bonds_at_the_saddle": "Al–Cl 3.02 Å", "log10_prefactor": 12.9}, {"step": "AlCl2* + Cl* → AlCl3*", "times": "3/2", "rev-vdW-DF2": [0.01, 0.28, 9.8, 10.3, 10.7], "r²SCAN+rVV10": [-0.01, 0.32, 9.3, 9.9, 10.3], "optB88-vdW": [-0.01, 0.25, 10.2, 10.6, 10.9], "RPBE": [0.06, 0.3, 9.6, 10.1, 10.5], "bonds_at_the_saddle": "Al–Cl 3.29 Å", "log10_prefactor": 12.8}, {"step": "AlCl3* → AlCl3(g)", "times": "3/2", "rev-vdW-DF2": [2.74, 2.74, -12.0, -7.1, -3.7], "r²SCAN+rVV10": [2.91, 2.91, -13.8, -8.6, -5.0], "optB88-vdW": [2.8, 2.8, -12.7, -7.7, -4.2], "RPBE": [1.88, 1.88, -2.9, 0.4, 2.7], "log10_prefactor": 17.0}, {"step": "AlCl* → AlCl(g)", "times": "1/2", "rev-vdW-DF2": [2.64, 2.64, -11.5, -6.8, -3.5], "r²SCAN+rVV10": [3.07, 3.07, -16.1, -10.6, -6.7], "optB88-vdW": [2.63, 2.63, -11.4, -6.7, -3.4], "RPBE": [2.47, 2.47, -9.7, -5.3, -2.3], "log10_prefactor": 16.4}, {"step": "CH3* → CH2* + H*", "times": "10", "rev-vdW-DF2": [-0.2, 1.3, -0.3, 1.8, 3.4], "r²SCAN+rVV10": [-0.18, 1.35, -0.9, 1.4, 2.9], "optB88-vdW": [-0.26, 1.34, -0.7, 1.5, 3.0], "RPBE": [-0.08, 1.41, -1.5, 0.8, 2.5], "bonds_at_the_saddle": "C–H 1.59 Å", "log10_prefactor": 13.2}, {"step": "CH2* → CH* + H*", "times": "10", "values": "as above"}, {"step": "CH* + N* → HCN*", "times": "4", "rev-vdW-DF2": [0.78, 2.13, -9.9, -5.9, -3.1], "r²SCAN+rVV10": [0.97, 2.33, -12.0, -7.7, -4.6], "optB88-vdW": [0.81, 2.13, -9.9, -5.9, -3.1], "RPBE": [0.83, 2.19, -10.5, -6.4, -3.6], "bonds_at_the_saddle": "C–N 2.27 Å", "log10_prefactor": 12.8}, {"step": "HCN* → HCN(g)", "times": "4", "values": "as above"}, {"step": "CH* + C* → CHC*", "times": "6", "rev-vdW-DF2": [0.74, 2.26, -11.0, -6.8, -3.9], "r²SCAN+rVV10": [0.91, 2.46, -13.3, -8.7, -5.5], "optB88-vdW": [0.81, 2.29, -11.3, -7.1, -4.1], "RPBE": [0.83, 2.32, -11.7, -7.4, -4.4], "bonds_at_the_saddle": "C–C 2.28 Å", "log10_prefactor": 13.0}, {"step": "2 C* → C2*", "times": "3", "rev-vdW-DF2": [1.08, 3.14, -19.8, -14.0, -9.9], "r²SCAN+rVV10": [1.37, 3.44, -23.0, -16.7, -12.2], "optB88-vdW": [1.09, 3.23, -20.8, -14.8, -10.6], "RPBE": [1.07, 3.24, -20.8, -14.9, -10.6], "bonds_at_the_saddle": "C–C 1.65 Å", "log10_prefactor": 13.6}, {"step": "C2* + H* → CHC*", "times": "7", "rev-vdW-DF2": [-0.21, 1.0, 2.7, 4.5, 5.8], "r²SCAN+rVV10": [-0.24, 0.94, 3.3, 5.0, 6.2], "optB88-vdW": [-0.12, 1.05, 2.1, 4.1, 5.5], "RPBE": [-0.28, 0.98, 2.8, 4.6, 5.9], "bonds_at_the_saddle": "C–H 1.85 Å", "log10_prefactor": 13.3}, {"step": "CHC* + H* → C2H2*", "times": "13", "rev-vdW-DF2": [-0.5, 0.89, 3.3, 5.0, 6.2], "r²SCAN+rVV10": [-0.42, 0.88, 3.4, 5.1, 6.2], "optB88-vdW": [-0.5, 0.95, 2.7, 4.4, 5.7], "RPBE": [-0.64, 0.91, 3.2, 4.9, 6.1], "bonds_at_the_saddle": "C–H 1.76 Å", "log10_prefactor": 12.8}, {"step": "C2H2* → C2H2(g)", "times": "13", "values": "as above"}]}]}, "competing_reactions": {"fastest_steps_of_each_reactant_and_ligand": {"Ni(iPr-dad)2*": [{"step": "Ni(iPr-dad)2* → Ni(iPr-dad)* + iPr-dad*", "values": "as above"}, {"step": "Ni(iPr-dad)2* → Ni(CH3CH(CH2)NCHCHNCH(CH3)CH3)(iPr-dad)* + H*", "rev-vdW-DF2": [-4.15, 1.15, 2.2, 4.1, 5.4], "r²SCAN+rVV10": [-3.77, 1.23, 1.4, 3.4, 4.8], "optB88-vdW": [-4.16, 1.21, 1.6, 3.5, 4.9], "RPBE": [-3.34, 1.19, 1.9, 3.8, 5.1], "bonds_at_the_saddle": "C–H 1.55 Å", "log10_prefactor": 14.2}, {"step": "Ni(iPr-dad)2* → Ni(iPr-dad)2(g)", "rev-vdW-DF2": [2.64, 2.64, -7.8, -2.8, 0.6], "r²SCAN+rVV10": [3.55, 3.55, -17.4, -10.8, -6.2], "optB88-vdW": [2.91, 2.91, -10.6, -5.2, -1.4], "RPBE": [0.0, 0.0, 13.0, 13.1, 13.1], "log10_prefactor": 20.4}], "Al(CH3)2Cl*": [{"step": "Al(CH3)2Cl* → Al(CH3)Cl* + CH3*", "values": "as above"}, {"step": "Al(CH3)2Cl* → Al(CH3)2* + Cl*", "rev-vdW-DF2": [-0.19, 0.16, 11.1, 11.4, 11.6], "r²SCAN+rVV10": [-0.22, 0.19, 10.8, 11.1, 11.4], "optB88-vdW": [-0.14, 0.17, 11.1, 11.4, 11.6], "RPBE": [-0.27, 0.14, 11.4, 11.6, 11.8], "bonds_at_the_saddle": "Al–Cl 3.12 Å", "log10_prefactor": 12.8}, {"step": "Al(CH3)2Cl* → Al(CH3)2Cl(g)", "rev-vdW-DF2": [1.97, 1.97, -2.6, 0.9, 3.4], "r²SCAN+rVV10": [2.16, 2.16, -4.6, -0.7, 2.0], "optB88-vdW": [2.01, 2.01, -3.0, 0.6, 3.1], "RPBE": [1.07, 1.07, 7.0, 8.8, 10.1], "log10_prefactor": 18.2}], "H2*": [{"step": "H2* → H2(g)", "values": "as above"}, {"step": "H2* → 2 H*", "rev-vdW-DF2": [-1.0, 0.2, 8.2, 8.5, 8.6], "r²SCAN+rVV10": [-1.13, 0.22, 7.9, 8.3, 8.5], "optB88-vdW": [-1.07, 0.22, 8.0, 8.3, 8.5], "RPBE": [-0.84, 0.32, 6.9, 7.4, 7.7], "bonds_at_the_saddle": "H–H 0.83 Å", "log10_prefactor": 10.2}], "iPr-dad*": [{"step": "iPr-dad* → CH3CH(CH3)NCHCH* + CH3CH(CH3)N*", "values": "as above"}, {"step": "iPr-dad* → 2 CH3CH(CH3)NCH*", "rev-vdW-DF2": [-0.91, 0.81, 4.9, 6.4, 7.4], "r²SCAN+rVV10": [-0.91, 0.87, 4.2, 5.8, 7.0], "optB88-vdW": [-0.98, 0.78, 5.2, 6.6, 7.6], "RPBE": [-1.03, 0.72, 5.9, 7.2, 8.1], "log10_prefactor": 13.5}, {"step": "iPr-dad* → CH3CH(CH2)NCHCHNCH(CH3)CH3* + H*", "rev-vdW-DF2": [-0.58, 1.31, -0.2, 2.1, 3.7], "r²SCAN+rVV10": [-0.69, 1.3, -0.1, 2.1, 3.7], "optB88-vdW": [-0.6, 1.41, -1.2, 1.2, 3.0], "RPBE": [-0.53, 1.35, -0.6, 1.7, 3.4], "log10_prefactor": 13.6}, {"step": "iPr-dad* → iPr-dad(g)", "rev-vdW-DF2": [4.16, 4.16, -24.2, -16.5, -11.1], "r²SCAN+rVV10": [4.47, 4.47, -27.5, -19.2, -13.4], "optB88-vdW": [4.34, 4.34, -26.1, -18.0, -12.4], "RPBE": [2.08, 2.08, -2.1, 1.8, 4.4], "log10_prefactor": 20.1}], "CH3*": [{"step": "CH3* → CH2* + H*", "values": "as above"}, {"step": "CH3* → CH3(g)", "rev-vdW-DF2": [2.71, 2.71, -12.1, -7.3, -4.0], "r²SCAN+rVV10": [2.61, 2.61, -11.1, -6.5, -3.3], "optB88-vdW": [2.72, 2.72, -12.2, -7.4, -4.1], "RPBE": [2.31, 2.31, -7.9, -3.9, -1.0], "log10_prefactor": 16.5}]}, "the_precursor_alone": {"about": "One dose and purge of the precursor on the clean face at 400 °C, in rev-vdW-DF2's simulation.", "gases_given_off_less_taken_up_per_nm2": {"H2(g)": 5.4, "Ni(iPr-dad)2(g)": -0.8, "CH3CCH(g)": 0.08, "CH3CH(CH3)NCH2(g)": 0.062, "C2H2(g)": 0.014, "CH3CH2CH3(g)": 0.0057}, "left_on_each_nm2": {"CH2C(CH2)N*": 1.6, "CHCHN*": 1.5, "CH2CCH*": 1.5, "Ni*": 1.1, "Al*": 0.27, "C*": 0.054}, "one_of_its_routes": "Ni(iPr-dad)2(g) → Ni* + 2 CH2C(CH2)N* + 2 CH2CCH* + 2 CHCHN* + 7 H2(g)", "steps": [{"step": "Ni(iPr-dad)2(g) → Ni(iPr-dad)2*", "values": "as above"}, {"step": "Ni(iPr-dad)2* → Ni(iPr-dad)* + iPr-dad*", "values": "as above"}, {"step": "Ni(iPr-dad)* → Ni* + iPr-dad*", "values": "as above"}, {"step": "iPr-dad* → CH3CH(CH3)NCHCH* + CH3CH(CH3)N*", "times": "2", "values": "as above"}, {"step": "CH3CH(CH3)NCHCH* → CH3C(CH3)NCHCH* + H*", "times": "2", "values": "as above"}, {"step": "CH3C(CH3)NCHCH* → CH3CCH3* + CHCHN*", "times": "2", "values": "as above"}, {"step": "CH3CH(CH3)N* → CH3C(CH3)N* + H*", "times": "2", "values": "as above"}, {"step": "CH3C(CH3)N* → CH3C(CH2)N* + H*", "times": "2", "values": "as above"}, {"step": "CH3C(CH2)N* → CH2C(CH2)N* + H*", "times": "2", "values": "as above"}, {"step": "CH3CCH3* → CH3CCH2* + H*", "times": "2", "values": "as above"}, {"step": "CH3CCH2* → CH3CCH* + H*", "times": "2", "values": "as above"}, {"step": "CH3CCH* → CH2CCH* + H*", "times": "2", "values": "as above"}, {"step": "2 H* → H2*", "times": "7", "values": "as above"}, {"step": "H2* → H2(g)", "times": "7", "values": "as above"}]}, "by_thermodynamics": {"about": "Each reactant's most favourable overall reaction by itself or with the film, whatever its rate, among the calculated solids and this network's gases, by rev-vdW-DF2's free energy at 300 °C.", "Ni(iPr-dad)2": {"reaction": "23/2 NiAl(s) + Ni(iPr-dad)2(g) → 5/2 Ni5Al3(s) + 4 AlN(s) + 8 C(s) + 8 CH4(g)", "electronic energy, and free energy at 200, 300 and 400 °C with each gas at 1 bar, in eV": {"rev-vdW-DF2": [-13.18, -17.74, -18.55, -19.34], "r²SCAN+rVV10": [-13.68, -18.25, -19.06, -19.84], "optB88-vdW": [-14.22, -18.79, -19.6, -20.38], "RPBE": [-11.98, -16.54, -17.35, -18.14]}, "agreement": "The functionals agree on the sign at 300 °C, where they differ by up to 2.25 eV, or 12% of its mean size."}, "Al(CH3)2Cl": {"reaction": "4/3 NiAl(s) + Al(CH3)2Cl(g) → 2/3 Ni2Al3(s) + 1/3 AlCl3(s) + 1/2 C(s) + 3/2 CH4(g)", "electronic energy, and free energy at 200, 300 and 400 °C with each gas at 1 bar, in eV": {"rev-vdW-DF2": [-1.4, -1.21, -1.17, -1.13], "r²SCAN+rVV10": [-1.47, -1.28, -1.24, -1.2], "optB88-vdW": [-1.41, -1.22, -1.18, -1.15], "RPBE": [-0.9, -0.7, -0.67, -0.63]}, "agreement": "The functionals agree on the sign at 300 °C, where they differ by up to 0.57 eV, or 54% of its mean size."}, "H2": "none"}, "decomposition_in_the_gas": {"method": "Single points in Gaussian bases in our DFT code, on PBE0-D3(BJ) structures, for the single steps that a search with the learned potential OrbMol-v2 found likeliest. Saddles have transition-state theory's rates, and bonds that break without one a ceiling, from rejoining at every collision. The rates are for 10 Pa of the vapour in 100 Pa of N2, and are forward ones alone, so less is lost where the products rejoin. Surfaces, chains and routes of several steps aren't counted, and can be far faster. Against 5 measured rates of silanes' and aluminium alkyls' eliminations at high pressure, the rates were off by a mean factor of 18.1 in ωB97M-V, 19.8 in PBE0-D3(BJ) and 86.0 in r²SCAN-D4. As free-energy barriers, in ωB97M-V, 8 differences between them of over 0.2 eV (0.68 on average) were 29% off, and 100% had the right sign. So ωB97M-V missed our pass mark (tenfold, with differences under 50% off and 85% right in sign). No transition metal's rate was checked, nor the slowing at low pressure. These rates aren't in the simulation.", "Ni(iPr-dad)2": {"fastest_at_400_°C": "Ni(iPr-dad)2 → Ni(iPr-dad) + iPr-dad", "doubts": ["Some of these results are doubtful; see the notes after them."], "log10 of a ceiling on the calculated channels' forward rate per second at 200, 300 and 400 °C": {"ωB97M-V": [-4.8, -0.2, 3.0], "PBE0-D3(BJ)": [-4.6, -0.4, 2.6], "r²SCAN-D4": [-3.1, 0.8, 3.5], "ωB97M(2)": [-3.0, 1.3, 4.3]}, "notes_on_the_results": {"doubts": ["The fastest channel, Ni(iPr-dad)2 → Ni(iPr-dad) + iPr-dad, needs a change of spin, so its real rate may be lower by many powers of ten."]}}, "Al(CH3)2Cl": {"fastest_at_400_°C": "Al(CH3)2Cl → Al(CH3)Cl + CH3", "doubts": ["Some of these results are doubtful; see the notes after them."], "log10 of a ceiling on the calculated channels' forward rate per second at 200, 300 and 400 °C": {"ωB97M-V": [-21.8, -14.8, -9.9], "PBE0-D3(BJ)": [-19.4, -12.7, -8.2], "r²SCAN-D4": [-18.0, -11.5, -7.2], "ωB97M(2)": [-21.3, -14.4, -9.6], "CCSD(T)": [-20.6, -13.8, -9.1]}, "notes_on_the_results": {"doubts": ["The splitting of Al2(CH3)4Cl2 isn't counted as decomposition. In ωB97M-V, 0.942% of the formula units in 10 Pa are single Al(CH3)2Cl at 100 °C, and 100% at 400 °C. The total lacks their reactions with each other, and the oligomers' own channels."]}}, "H2": {"fastest_at_400_°C": "H2 → 2 H", "log10 of a ceiling on the calculated channels' forward rate per second at 200, 300 and 400 °C": {"ωB97M-V": [-39.8, -31.6, -25.8], "PBE0-D3(BJ)": [-38.0, -30.1, -24.5], "r²SCAN-D4": [-39.4, -31.3, -25.6], "ωB97M(2)": [-39.8, -31.6, -25.8], "CCSD(T)": [-40.2, -31.9, -26.1]}}}}, "simulated_growth": {"about": "Simulated every 25 °C. Growth is the metal's atoms a nm² in the last cycle, and counts from 0.15. It's unlimited, as in chemical vapour deposition, if it's over 30 or if a dose of the precursor by itself still deposits over a quarter as much after 200 to 1,900 s of it, on the shared steps, which lack any traps or routes that this cycle's add. That deposit may then still be changing, by tenfold or more. What one reactant deposits otherwise is named at about that share, and etching is a net loss of the metal. Such rates assume an endless supply of gas. Self-limited growth needn't be saturated, since the cycle may clear the residues that stop a reactant by itself. A window is where growth is self-limited, the metal's share of the deposit is within 9 at.% of the film's, the precursor doesn't go on depositing with its residues, and no foreign solid is named. One is named only if it's favoured at the end of every dose (in unlimited growth, of the precursor's), among the elements and the incomplete set of compounds, nearly all binary, that were calculated. The face also has to hold over one atom a nm² of each of its foreign elements, even if only in whole ligands, so a solid may be favoured within a window too. Of several, the one that gains most for each of its atoms is named, though another may be more stable. All four functionals put every checked deposition from a halide, a carbonyl or RuO4 too far uphill, by about half of its enthalpy's mean size, so a lack of growth, or etching, may be false even where they agree.", "doubt": "The precursor's carbon has no sink in the model's main runs, so any that stays shuts the face, and limits the growth by assumption. A lack of deposition by the precursor alone, or a window's upper end, is therefore no sign that it's stable. In the other limit, if its carbon can also become graphite with no barrier, which may be too easy, the precursor alone still stops up to 650 °C in rev-vdW-DF2. Other residues, or fragments that don't reach bare C, can still shut the face, so that is no sign of stability either. No calculated solid limits how fast AlHCl2 can leave, so that volatility is assumed. Near or below the simulated amounts of C*, DFT's layers rebuild the face or react, so their saturation is unsure, and a real face may go on reacting.", "rev-vdW-DF2": {"outcomes": {"50 to 275 °C": "no growth of NiAl, with solid C favoured", "300 °C": "no growth of NiAl, with solid C favoured; the co-reactant by itself, from the clean face, goes on depositing its own metal", "325 to 350 °C": "no growth of NiAl, with solid AlN favoured; the co-reactant by itself, from the clean face, goes on depositing its own metal", "375 to 500 °C": "the cycles deposit an excess of the co-reactant's metal, with solid AlN favoured; the co-reactant by itself, from the clean face, goes on depositing its own metal", "525 to 550 °C": "the cycles deposit an excess of the co-reactant's metal, off the film's composition, with solid AlN favoured; the co-reactant by itself, from the clean face, goes on depositing its own metal", "575 to 650 °C": "self-limited growth, off the film's composition, with solid C favoured"}, "°C": [100, 150, 200, 250, 300, 350, 400], "Ni in a cycle": [0, 0, 0, 0, 0, 0, 0], "Al in a cycle": [0, 0, 0, 0.018, 0, 0.92, 23], "Ni from the precursor alone, with no sink for its carbon": [0, 0, 0, 0, 0, 0, 0], "Ni from the precursor alone, if its residues can form solids, and its carbon graphite, with no barrier": [0, 0, 0, 0, 0, 0, 0], "atoms from Al(CH3)2Cl alone, in one dose after a long exposure of the clean face": [0, 0, 0, 0, 0.42, 3.4, 31], "still_changing_in_the_last_cycle": "75 and 250 °C", "C left in broken ligands by its first dose": [15, 12, 12, 12, 12, 12, 12], "at_350_°C_where_the_cycles_give_no_growth": {"left_on_each_nm2": {"Al*": 11, "Al(CH3)*": 3.6, "C*": 2.4, "CH2C(CH2)N*": 1.6}}}, "r²SCAN+rVV10": {"outcomes": {"50 to 250 °C": "no growth of NiAl, with solid C favoured", "275 °C": "no growth of NiAl, with solid AlN favoured; the co-reactant by itself, from the clean face, goes on depositing its own metal", "300 to 550 °C": "the cycles deposit an excess of the co-reactant's metal, with solid AlN favoured; the co-reactant by itself, from the clean face, goes on depositing its own metal", "575 to 625 °C": "the cycles deposit an excess of the co-reactant's metal, off the film's composition, with solid AlN favoured; the co-reactant by itself, from the clean face, goes on depositing its own metal", "650 °C": "the cycles deposit an excess of the co-reactant's metal, off the film's composition, with solid Al4C3 favoured; the co-reactant by itself, from the clean face, goes on depositing its own metal"}, "°C": [100, 150, 200, 250, 300, 350, 400], "Ni in a cycle": [0, 0, 0, 0, 0, 0, 0], "Al in a cycle": [0, 0, 0.012, 0.018, 1.8, 21, 360], "Ni from the precursor alone, with no sink for its carbon": [0, 0, 0, 0, 0, 0, 0], "Ni from the precursor alone, if its residues can form solids, and its carbon graphite, with no barrier": [0, 0, 0, 0, 0, 0, 0], "atoms from Al(CH3)2Cl alone, in one dose after a long exposure of the clean face": [0, 0, 0, 0.078, 12, 88, 450], "still_changing_in_the_last_cycle": "200 and 250 °C", "C left in broken ligands by its first dose": [15, 13, 12, 12, 12, 12, 12], "at_275_°C_where_the_cycles_give_no_growth": {"left_on_each_nm2": {"Al*": 9.1, "Al(CH3)*": 5.6, "CH2C(CH2)N*": 1.9, "CHCHN*": 1.9}, "most_limiting_step": "Ni(iPr-dad)2* → Ni(iPr-dad)* + iPr-dad*, in the dose and purge of Ni(iPr-dad)2. Its barrier on the bare face is 0.21 eV. Made ten times faster both ways, it raises the growth a few cycles later from 0.0021 to 0.013, the most of 3 tried that pile up no residue. Over the last 20 of 200 more cycles the mean growth is 0.013 with that haste, and 0.0021 without."}}, "optB88-vdW": {"outcomes": {"50 to 125 °C": "no growth of NiAl, with solid AlN favoured", "150 to 275 °C": "no growth of NiAl, with solid C favoured", "300 °C": "no growth of NiAl, with solid C favoured; the co-reactant by itself, from the clean face, goes on depositing its own metal", "325 to 375 °C": "no growth of NiAl, with solid AlN favoured; the co-reactant by itself, from the clean face, goes on depositing its own metal", "400 to 500 °C": "the cycles deposit an excess of the co-reactant's metal, with solid AlN favoured; the co-reactant by itself, from the clean face, goes on depositing its own metal", "525 to 550 °C": "growth, off the film's composition, with solid AlN favoured; the co-reactant by itself, from the clean face, goes on depositing its own metal", "575 °C": "growth, off the film's composition, with solid C favoured; the co-reactant by itself, from the clean face, goes on depositing its own metal", "600 to 650 °C": "self-limited growth, off the film's composition, with solid C favoured"}, "°C": [100, 150, 200, 250, 300, 350, 400], "Ni in a cycle": [0, 0, 0, 0, 0, 0, 0], "Al in a cycle": [0, 0, 0, 0, 0, 0, 6.2], "Ni from the precursor alone, with no sink for its carbon": [0, 0, 0, 0, 0, 0, 0], "Ni from the precursor alone, if its residues can form solids, and its carbon graphite, with no barrier": [0, 0, 0, 0, 0, 0, 0], "atoms from Al(CH3)2Cl alone, in one dose after a long exposure of the clean face": [0, 0, 0, 0, 0.49, 3.9, 21], "still_changing_in_the_last_cycle": "175, 250 and 375 °C", "C left in broken ligands by its first dose": [14, 12, 12, 12, 12, 12, 12], "at_375_°C_where_the_cycles_give_no_growth": {"left_on_each_nm2": {"Al*": 9.1, "C*": 3.9, "Al(CH3)*": 2.4, "CH2C(CH2)N*": 1.6}}}, "RPBE": {"outcomes": {"50 to 125 °C": "no growth of NiAl", "150 to 250 °C": "no growth of NiAl, with solid C favoured", "275 to 325 °C": "no growth of NiAl, with solid C favoured; the co-reactant by itself, from the clean face, goes on depositing its own metal", "350 to 650 °C": "the cycles deposit an excess of the co-reactant's metal, with solid C favoured; the co-reactant by itself, from the clean face, goes on depositing its own metal"}, "°C": [100, 150, 200, 250, 300, 350, 400], "Ni in a cycle": [0, 0, 0, 0, 0, 0, 0], "Al in a cycle": [0, 0, 0, 0, 0, 5.1, 59], "Ni from the precursor alone, with no sink for its carbon": [0, 0, 0, 0, 0, 0, 0], "Ni from the precursor alone, if its residues can form solids, and its carbon graphite, with no barrier": [0, 0, 0, 0, 0, 0, 0], "atoms from Al(CH3)2Cl alone, in one dose after a long exposure of the clean face": [0.012, 0, 0.025, 0.064, 3.6, 28, 120], "C left in broken ligands by its first dose": [0, 0, 0, 0, 0, 0, 0], "at_325_°C_where_the_cycles_give_no_growth": {"left_on_each_nm2": {"Al*": 9.6, "CH2*": 6.0, "Al(CH3)*": 1.7, "C*": 1.5}, "most_limiting_step": "Ni(iPr-dad)2* → Ni(iPr-dad)* + iPr-dad*, in the dose and purge of Ni(iPr-dad)2. Its barrier on the bare face is 0.17 eV. Made ten times faster both ways, it raises the growth a few cycles later from 3.1e-05 to 0.00027, the most of 38 tried that pile up no residue. Over the last 20 of 200 more cycles the mean growth is 0.00027 with that haste, and 3.1e-05 without."}}, "rev-vdW-DF2, if every adsorbate crowds every other": {"50 to 75 °C": "no growth of NiAl", "100 to 400 °C": "no growth of NiAl, with solid C favoured", "425 to 475 °C": "no growth of NiAl, with solid AlN favoured", "500 °C": "no growth of NiAl, with solid C favoured", "525 °C": "self-limited growth, off the film's composition, with solid AlN favoured", "550 to 575 °C": "self-limited growth, off the film's composition, with solid C favoured", "600 to 650 °C": "self-limited growth, with solid C favoured"}, "rev-vdW-DF2, if a metal atom can join or leave the film with one halogen, as at a kink": {"50 to 275 °C": "no growth of NiAl, with solid C favoured", "300 °C": "no growth of NiAl, with solid C favoured; the co-reactant by itself, from the clean face, goes on depositing its own metal", "325 to 350 °C": "no growth of NiAl, with solid AlN favoured; the co-reactant by itself, from the clean face, goes on depositing its own metal", "375 to 500 °C": "the cycles deposit an excess of the co-reactant's metal, with solid AlN favoured; the co-reactant by itself, from the clean face, goes on depositing its own metal", "525 to 550 °C": "the cycles deposit an excess of the co-reactant's metal, off the film's composition, with solid AlN favoured; the co-reactant by itself, from the clean face, goes on depositing its own metal", "575 to 650 °C": "self-limited growth, off the film's composition, with solid C favoured"}}, "one_simulated_cycle": {"about": "Cycle 15 of rev-vdW-DF2's simulation at 575 °C, on each nm². Only the largest amounts are given.", "doses": [{"dose": "Ni(iPr-dad)2", "gases_given_off_less_taken_up": {"H2(g)": 3.3, "HCN(g)": 0.43, "C2H2(g)": 0.34, "Ni(iPr-dad)2(g)": -0.25, "CH3CCH(g)": 0.011}, "left_after_its_purge": {"Al*": 6.3, "C*": 4.8, "N*": 0.78, "C2*": 0.45, "CHCN*": 0.062}, "change_in_solids": {"Ni2Al3(s)": 0.2, "NiAl3(s)": -0.18}}, {"dose": "Al(CH3)2Cl", "gases_given_off_less_taken_up": {"Al(CH3)2Cl(g)": -260000, "Al(CH3)3(g)": 130000, "Al(CH3)Cl2(g)": 130000, "CH3(g)": 12000, "AlCl(g)": 6100, "AlH(CH3)2(g)": 62, "H2(g)": 45}, "left_after_its_purge": {"C*": 8.4, "Al*": 6.2, "Al(CH3)*": 0.8, "N*": 0.3, "CHCN*": 0.14, "C2*": 0.12}, "change_in_solids": {"NiAl3(s)": -0.16, "Ni2Al3(s)": 0.077}}, {"dose": "H2", "gases_given_off_less_taken_up": {"H2(g)": -4.6, "C2H2(g)": 2.3, "CH4(g)": 1.5, "HCN(g)": 0.15, "CH3(g)": 0.14, "CH3CCH(g)": 0.058, "C2H4(g)": 0.047}, "left_after_its_purge": {"Al*": 6.4, "C*": 3.1, "N*": 0.29}, "change_in_solids": {"NiAl3(s)": 0.41, "Ni2Al3(s)": -0.19}}]}, "simulated_window_up_to_400_°C": {"rev-vdW-DF2": "none", "r²SCAN+rVV10": "none", "optB88-vdW": "none", "RPBE": "none", "agreement": "No functional has one.", "rev-vdW-DF2, if every adsorbate crowds every other": "none", "rev-vdW-DF2, if the steps whose tops weren't found have no barrier": "none", "rev-vdW-DF2, if a metal atom can join or leave the film with one halogen, as at a kink": "none"}}